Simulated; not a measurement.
{"formula": "Ba2MgSn6", "space_group": "P-3m1", "property": "relaxed structure and formation energy", "method": {"name": "r²SCAN", "program": "dft", "known_error": "On alloys and other crystals with few anions or none in our tests, it missed measured formation enthalpies by 0.05 eV per atom and volumes by 1.5% on average. Its competing phases and elements may have used any of our builds. Put on one zero, their energies agreed within 0.13 meV per atom in nine of ten, but about one magnetic run in fifty ended in another state."}, "notes": ["A learned potential took the relaxation's first steps, and DFT finished it. No distortion of lower symmetry was looked for, except any that an order of spins or orbitals brings, so the crystal may be unstable against one.", "The values with spin–orbit coupling rest on a further run, with no atom moved. All the others leave it out.", "The hull is built from a list of measured and predicted phases of these elements, in the same method. Most of those were relaxed by a learned potential and then loosely by DFT, which in a few left the potential's cell as it was.", "The states at the Fermi level are averaged over about 0.1 eV.", "The formation energy is relative to bcc Ba, hcp Mg and grey Sn.", "Our list of phases has no other structure of this formula, so none was compared.", "r²SCAN puts grey tin, the reference for Sn, about 0.1 eV per atom too far below white tin, the metal (against the real difference in Mehl et al., arXiv:2010.07168). So a metal's formation energy can be about 0.1 eV too high for each Sn atom, as our fit to measured intermetallics also finds, with a wide scatter. That changes its energy above the hull only where elemental Sn is a competing phase."], "values": {"formation_energy_eV_per_atom": -0.474, "energy_above_hull_meV_per_atom": 35, "cohesive_energy_eV_per_atom": 3.29, "band_gap_eV": 0.0, "states_at_fermi_level_per_eV_per_atom": 0.4, "unenhanced_sommerfeld_coefficient_mJ_per_K2_per_mol_of_atoms": 0.94, "density_g_per_cm3": 6.13, "volume_Å3_per_atom": 30.45, "magnetic_order": "none", "formation_energy_with_spin_orbit_eV_per_atom": -0.474, "band_gap_with_spin_orbit_eV": 0.0, "states_at_fermi_level_with_spin_orbit_per_eV_per_atom": 0.4, "dimensions_of_bonding": 3, "is_polar": false, "nearest_neighbours_Å": {"Sn–Sn": 3.01, "Mg–Sn": 3.08, "Ba–Sn": 3.67}, "neighbours": {"Ba": "12 Sn (3 at 3.67, 3 at 3.70 and 6 at 3.71 Å) and 3 Mg at 4.20 Å", "Mg": "6 Sn at 3.08 Å and 6 Ba at 4.20 Å", "Sn": "4 Sn (2 at 3.01 and 2 at 3.23 Å), 1 Mg at 3.08 Å and 4 Ba (1 at 3.67, 1 at 3.70 and 2 at 3.71 Å)"}, "lowest_mixture_of_other_formulas": [{"formula": "BaSn2", "space_group": "P-3m1", "share_of_atoms": 0.583, "formation_energy_eV_per_atom": -0.696, "structure_is_from": "the Materials Project"}, {"formula": "BaMg4Sn3", "space_group": "P4/mmm", "share_of_atoms": 0.222, "formation_energy_eV_per_atom": -0.464, "structure_is_by_analogy": true}, {"formula": "Sn", "share_of_atoms": 0.194}], "energy_above_that_mixture_meV_per_atom": 35}, "structure": {"cell": {"a": 7.053, "c": 6.363}, "sites": [["Ba", "2d", "1/3", "2/3", 0.1586], ["Mg", "1a", 0, 0, 0], ["Sn", "6i", 0.1805, 0.8195, 0.6613]], "relaxed_in": "r²SCAN", "before_relaxation": {"source": "a calculated one from the Alexandria database", "space_group": "P-3m1", "cell": {"a": 7.099, "c": 6.382}, "sites": [["Ba", "2d", "1/3", "2/3", 0.1591], ["Mg", "1a", 0, 0, 0], ["Sn", "6i", 0.1794, 0.8206, 0.6635]]}}, "notes_on_the_results": {"notes": ["The relaxed crystal is itself among the listed phases, one from Alexandria.", "No moments survive from a start with parallel spins."]}, "run_times": {"relaxation_and_ground_state": ["The learned potential PET-MAD, first guess at the structure, which DFT may not use (9 atoms): 28 s on 4 vCPUs (AMD EPYC).", "r²SCAN single point, 4 runs (9 atoms): from 6 s (150 k-points, light settings) to 20 s (384 k-points) on 4 vCPUs, summing to 48 s.", "r²SCAN relaxation, 2 runs (9 atoms): 16 s (162 k-points, 6 steps) and 56 s (384 k-points, 5 steps) on 4 vCPUs (Intel Xeon).", "r²SCAN single point with band energies (9 atoms, 180 k-points, bands at 114 k-points): 44 s on 4 vCPUs (Intel Xeon Platinum 8259CL).", "r²SCAN single point with density of states (9 atoms, 80 k-points, 640-point k-mesh for the density of states): 13 s on 4 vCPUs (Intel Xeon 6975P-C).", "r²SCAN+SOC single point with density of states (9 atoms, 80 k-points, 640-point k-mesh for the density of states): 3 s on one H100 GPU.", "Together these used 14 vCPU-minutes and 3 s of an H100."]}}